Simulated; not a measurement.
{"formula": "ScRe2", "space_group": "P6_3/mmc", "property": "Bader charges", "method": {"name": "r²SCAN, with Bader's analysis of the density", "program": "our DFT code", "known_error": "In our tests on over 100 crystals, our DFT code's and VASP's mean charges of an element differed by 0.01 e in the median, and by about 0.3 e at most, in perchlorates, where our DFT code's match a calculation with all the electrons."}, "notes": ["A Bader charge is not an oxidation state: in a salt it's usually smaller, and in an alloy it also counts how the atoms share the space.", "Our own script averages the atoms' charges, and gives any maximum of the density on a bond between two like atoms of a non-metal or metalloid to those atoms.", "Electrons between the atoms, as in an electride, count as an atom's unless the density has a maximum there.", "The values leave out spin–orbit coupling."], "structure": {"cell": {"a": 5.267, "c": 8.557}, "sites": [["Sc", "4f", "1/3", "2/3", 0.0622], ["Re", "2a", 0, 0, 0], ["Re", "6h", 0.8283, 0.6566, 0.25]], "relaxed_in": "r²SCAN", "starting_structure": "a measured one from the Crystallography Open Database"}, "values": {"mean_charges_e": {"Sc": 1.6, "Re": -0.8}, "mean_basin_volumes_Å3": {"Sc": 10.5, "Re": 20.5}}, "ground_state": {"method": "r²SCAN", "program": "our DFT code", "energy_above_hull_meV_per_atom": 0, "magnetic_order": "none"}, "run_times": {"this_property": ["Our DFT code, r²SCAN single point with Bader charges (12 atoms, 600 k-points): 45 s on 4 vCPUs (AMD EPYC)."]}}